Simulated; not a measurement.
{"formula": "La3Mg3Co2", "space_group": "C2/m", "property": "electric field gradients and quadrupole couplings", "method": {"name": "r²SCAN", "program": "dft", "known_error": "In our tests on 74 crystals, none a known magnet or with a U, 83 quadrupole couplings lay typically 10% from the measured ones, but small ones can be far off, and in four salts with nearly degenerate d orbitals Fe's Mössbauer splittings were mostly 1.6 to 3 times too large."}, "notes": ["The gradients are for atoms at rest. Vzz is the tensor's principal value of largest size. A coupling is the size of eQVzz/h, for the isotope's tabulated quadrupole moment Q (Stone, IAEA, INDC(NDS)-0833, 2021). A site's number counts its element's sites in the structure's order.", "The gradients are those of the magnetic state, whose order, uneven filling of the orbitals or slight distortion can give a site a gradient or an asymmetry that the structure's symmetry forbids. Where it makes a site's atoms differ, the largest is given. An NQR line leaves out the hyperfine field of that order, which would split it.", "The remaining notes are on the crystal's structure and ground state.", "r²SCAN puts the magnetic metals Cr, Fe and Co too low in energy beside many of their compounds, so one that has been made can seem unstable, most of all where that element is among its competing phases.", "r²SCAN can give a metal moments that are too large, or that the real one lacks, and can choose the wrong order."], "caution": "Some of these results are doubtful; see the notes after them.", "values": {"sites": {"La1": {"Vzz_1e21_V_per_m2": -9.44, "asymmetry": 0.68, "isotope": "139La", "quadrupole_coupling_size_MHz": 47.0, "highest_NQR_line_MHz": 9.59}, "La2": {"Vzz_1e21_V_per_m2": 8.54, "asymmetry": 0.71, "isotope": "139La", "quadrupole_coupling_size_MHz": 42.5, "highest_NQR_line_MHz": 8.62}, "Mg1": {"Vzz_1e21_V_per_m2": 0.63, "asymmetry": 0.95, "isotope": "25Mg", "quadrupole_coupling_size_MHz": 3.02, "highest_NQR_line_MHz": 0.805}, "Mg2": {"Vzz_1e21_V_per_m2": 1.74, "asymmetry": 0.21, "isotope": "25Mg", "quadrupole_coupling_size_MHz": 8.39, "highest_NQR_line_MHz": 2.5}, "Co": {"Vzz_1e21_V_per_m2": 5.94, "asymmetry": 0.47, "Vzz_axis": "towards a neighbouring La", "isotope": "59Co", "quadrupole_coupling_size_MHz": 60.3, "highest_NQR_line_MHz": 12.6}}}, "structure": {"cell": {"a": 17.721, "b": 4.529, "c": 5.176, "beta": 100.95}, "sites": [["La", "2a", 0, 0, 0], ["La", "4i", 0.1698, 0, 0.5989], ["Mg", "2d", 0, 0.5, 0.5], ["Mg", "4i", 0.3614, 0, 0.9352], ["Co", "4i", 0.2212, 0, 0.0485]], "relaxed_in": "r²SCAN", "starting_structure": "a calculated one from the Alexandria database"}, "ground_state": {"method": "r²SCAN", "program": "dft", "energy_above_hull_meV_per_atom": 100, "magnetic_order": "antiferromagnetic"}, "notes_on_the_results": {"notes": ["By Löwdin's projections, Co's d orbitals hold 7.98 electrons, and dxy + dx²−y² − (dxz + dyz)/2 − dz² is −0.14, with z along the axis of Vzz. These counts move charge from anions to cations, so they compare only between sites with like neighbours, and to about 0.03 electron. A positive imbalance makes Vzz more positive, but uneven p orbitals, which aren't counted, often outweigh it.", "At La1, La2, Mg1 and Mg2, a coarser mesh of k-points may change the gradient by up to a quarter, or by 0.04 × 10²¹ V/m² where it is small.", "Where the asymmetry is near 1, Vzz's sign and axis say little."]}, "run_times": {"this_property": ["r²SCAN single point with electric field gradients, 2 runs (16 atoms, spin-polarised): 46 s (240 k-points) and 94 s (480 k-points) on 16 vCPUs (AMD EPYC).", "r²SCAN single point (16 atoms, 288 k-points, spin-polarised): 72 s on 16 vCPUs (AMD EPYC).", "Together these used 57 vCPU-minutes."]}}